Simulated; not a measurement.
{"formula": "AgScSnS4", "space_group": "Imma", "property": "effective masses", "method": {"name": "r²SCAN without spin–orbit coupling or phonons, as the bare bands' conductivity masses, averaged over each edge's carriers at 300 K", "program": "The DFT code and BoltzTraP2 26.3.1"}, "notes": ["A carrier's mass is the harmonic mean over directions.", "The distance to the next band is the least at one k-point, among the states within 0.1 eV of the edge.", "Coordinates of k are in the reciprocal axes of the conventional cell.", "The remaining notes are on the crystal's structure and ground state.", "r²SCAN puts Cu's and Ag's filled d levels too high, so such a compound's gap is typically 0.6 to 1.1 eV too narrow, and can close."], "caution": "Some of these results are doubtful; see the notes after them.", "values": {"electron_mass_mₑ": 0.24, "electron_masses_by_direction_mₑ": {"along a": 0.2, "along c": 0.23, "along b": 0.32}, "electron_density_of_states_mass_mₑ": 0.22, "effective_density_of_conduction_states_at_300_K_per_cm3": 2.7e+18, "conduction_bottom_at": "Γ", "distance_to_the_next_conduction_band_eV": 0.33, "hole_mass_mₑ": 0.83, "hole_masses_by_direction_mₑ": {"along b": 0.4, "along c": 1.2, "along a": 2.8}, "hole_density_of_states_mass_mₑ": 1.7, "effective_density_of_valence_states_at_300_K_per_cm3": 5.3e+19, "valence_top_at": "near k = (0.23, 0, 0)", "distance_to_the_next_valence_band_eV": 0.0}, "structure": {"cell": {"a": 7.577, "b": 7.634, "c": 10.777}, "sites": [["Ag", "4e", 0, 0.25, 0.6343], ["Sc", "4c", 0.25, 0.25, 0.25], ["Sn", "4a", 0, 0, 0], ["S", "8h", 0, 0.0203, 0.2373], ["S", "8i", 0.2323, 0.25, 0.0065]], "relaxed_in": "r²SCAN", "starting_structure": "a calculated one from the Alexandria database"}, "ground_state": {"method": "r²SCAN", "program": "dft", "energy_above_hull_meV_per_atom": 0, "magnetic_order": "none"}, "notes_on_the_results": {"notes": ["The gap of these bands, 0.37 eV, is well under HSE06's with spin–orbit coupling, 0.91, so a light band's mass is probably too light."], "on_the_method": {"known_error": "These bands' gap is far from HSE06's, which our tests don't cover, and a light band's mass can then be off by a factor of two or more."}}, "run_times": {"this_property": ["r²SCAN single point with band energies, 6 runs (14 atoms, 72 k-points): from 9 s (bands at 38 k-points) to 27 s (bands at 320 k-points) on 16 vCPUs (AMD EPYC), summing to 1.8 min.", "r²SCAN single point with band energies (14 atoms, 72 k-points, bands at 1 k-point): 10 s on 4 vCPUs (AMD EPYC).", "BoltzTraP2, band interpolation and Boltzmann transport (14 atoms, 5 bands, 735 irreducible k-points): 23 s on 4 vCPUs (AMD EPYC).", "Together these used 30 vCPU-minutes."]}}